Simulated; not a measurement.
{"step": "CH3CH(CH3)OH* → CH3C(CH3)OH* + H*", "face": "Cu(111)", "about": "Part of a network of reactions for the thermal atomic layer deposition of Cu on itself. The slab was cut from the crystal at rev-vdW-DF2's lattice (a = 3.608 Å), and is 6.2 Å thick, with its lowest 50% of atoms held. In rev-vdW-DF2's tests of this slab with Cl, CO and an adatom, a finer k-mesh than the energies' moved an energy of adsorption by up to 0.02 eV (1.4%), a wider cell (where the site was the same) by 0.03 eV (2.2%), and more held layers by 0.04 eV (3.0%), where the percentages are of those energies' mean size.", "method": "Plane-wave PAW DFT in our DFT code. rev-vdW-DF2 made the structures and vibrations, from starts that learned potentials proposed, and r²SCAN+rVV10, optB88-vdW and RPBE are single points on those structures. optB88-vdW is close kin to rev-vdW-DF2, so their agreement shows little, and RPBE has no dispersion, so it binds large fragments too weakly. A star marks what is adsorbed. Each fragment is alone in its cell on a clean face, where a film that grows is crowded and rough. Energies are electronic, with no zero-point energy unless they say so. The slab is Cu64, with its lowest 32 atoms held, in a cell of 0.90 nm² by 25 Å, with a dipole correction. Its k-mesh is 2×2 shifted for structures and 4×4 shifted for energies, which are extrapolated from a Gaussian smearing of 0.2 eV. Each energy had a search for lower electronic states. rev-vdW-DF2's also tested for a magnet, and the other methods have spin only where it found one. Wavenumbers are with the slab held still, so by the reduced mass the stretch of a bond to one of its atoms is too low, by up to about half where that atom is much the lighter. Reactants and products are each at their lowest found, and apart, from runs that aren't among those timed here. Free molecules and solids were relaxed in rev-vdW-DF2 too, in cells and meshes of their own, and each method has one cutoff for them and the slab. Atoms count as bonded within 1.22 times the sum of their covalent radii plus 0.1 Å, and hollows of different stacking aren't told apart.", "search": "The learned potential PET-MAD began 18 scans and 40 guesses with the bonds half made, and refined the lowest, which it also tried at 24 other places. Another learned potential climbed from 32 copies of the lowest tops. DFT tried 5 of the lowest paths, and a lower one may exist. Moves between sites and conformers are taken to be faster than the step. One calculator jumped between all these structures, which is the likely cause of any warning on its trajectory's energy.", "known_errors": ["Against 15 barriers of small molecules on Ru, Rh, Ir and NiAl, derived from measurements (three are those of functionals that match molecular beams, one of them RPBE), the mean absolute error was 0.41 eV (46% of the mean size) in rev-vdW-DF2, 0.50 (55%) in r²SCAN+rVV10, 0.35 (39%) in optB88-vdW and 0.16 (18%) in RPBE. On average rev-vdW-DF2 put the 7 from the gas 0.56 eV (77%) too low, the 5 splittings on the surface 0.29 eV (31%) too low and the 3 recombinations 0.28 eV (22%) too high. In rev-vdW-DF2, 29 differences between them of over 0.2 eV (0.87 on average) were 58% off, and 86% had the right sign. So rev-vdW-DF2 missed our pass mark (0.2 eV and 25%, with differences under 50% off and 85% right in sign). RPBE met it. Trends between faces are barely tested. No measured case had a halogen, a precursor or a large ligand, or was on Mo or a silicide.", "A random 162 steps were searched again on PET-MAD alone, about three times as hard and from another seed. In rev-vdW-DF2 its top was over 0.1 eV lower (about 14% of a typical barrier) in 24, and that much higher in 11. Only 10 of the lower ones were converged saddles that lead to the products, and those were at most 0.5 eV lower.", "As a test of the program alone, VASP made r²SCAN+rVV10 single points on the same structures for 1099 steps of smaller fragments without spin. Its barriers differed from our DFT code's by a mean 0.004 eV (0.6% of their mean size), and by at most 0.03."], "outcome": "The top is a saddle that was converged on DFT's forces, with a negative curvature along its mode. DFT relaxations from its two sides gave the structures before and after it. Those could stop at 0.05 eV/Å, so either may be a shelf and no true minimum. The saddle's mode hardly changes the reacting C–H distance, so it's mainly another motion, such as a turn, a slide or an approach to the slab.", "top_above_the_reactants_eV": {"rev-vdW-DF2": 1.33, "r²SCAN+rVV10": 1.33, "optB88-vdW": 1.39, "RPBE": 1.42, "range": "0.09 eV, 7% of their mean size (0.06 eV without RPBE)"}, "top_above_the_free_molecule_eV": {"rev-vdW-DF2": 0.79, "r²SCAN+rVV10": 0.61, "optB88-vdW": 0.77, "RPBE": 1.59, "range": "0.98 eV, 104% of their mean size (0.18 eV without RPBE)", "signs": "agree"}, "reaction_energy_eV": {"rev-vdW-DF2": 0.96, "r²SCAN+rVV10": 0.82, "optB88-vdW": 1.02, "RPBE": 1.34, "range": "0.52 eV, 50% of their mean size (0.20 eV without RPBE)", "signs": "agree"}, "rates": {"about": "By transition-state theory, at kT/h over the highest in free energy of the top and the two sides, with no tunnelling, diffusion or count of equivalent paths. Where two fragments meet, a constant is per site, and is to be multiplied by both coverages. The adsorbate's atoms vibrate harmonically on a rigid slab, with imaginary modes and those under 50 cm⁻¹ raised to that, which understates the entropy of what is loosely bound.", "°C": [200, 300, 400], "forward": {"rev-vdW-DF2_zero_point_change_to_the_top_eV": -0.2, "rev-vdW-DF2_prefactor_over_the_top_at_300_°C_per_s": "3.5e+12", "log10_rate_constant_per_s": {"rev-vdW-DF2": [0.4, 2.6, 4.1], "r²SCAN+rVV10": [0.4, 2.6, 4.1], "optB88-vdW": [-0.2, 2.1, 3.7], "RPBE": [-0.5, 1.7, 3.4], "range": [0.9, 0.9, 0.7], "range_without_RPBE": [0.6, 0.5, 0.4]}}, "backward": {"rev-vdW-DF2_zero_point_change_to_the_top_eV": -0.03, "rev-vdW-DF2_prefactor_over_the_top_at_300_°C_per_s": "3.7e+13", "log10_rate_constant_per_s": {"rev-vdW-DF2": [9.9, 10.5, 11.0], "r²SCAN+rVV10": [8.3, 9.3, 9.9], "optB88-vdW": [9.8, 10.5, 11.0], "RPBE": [13.0, 13.1, 13.1], "range": [4.7, 3.8, 3.2], "range_without_RPBE": [1.6, 1.2, 1.1]}}, "from_the_gas": {"about": "Of an ideal gas that is trapped at every collision, and then either leaves or takes this step, on 15 sites a nm².", "collisions_per_site_and_s_at_10_Pa": [10000.0, 9500.0, 8700.0], "log10_chance_per_collision": {"rev-vdW-DF2": [-10.6, -9.3, -8.3], "r²SCAN+rVV10": [-8.6, -7.6, -6.9], "optB88-vdW": [-10.3, -9.0, -8.1], "RPBE": [-19.2, -16.4, -14.4], "range": [10.6, 8.8, 7.5], "range_without_RPBE": [2.0, 1.7, 1.4]}}}, "in_rev-vdW-DF2": {"apart": {"CH3CH(CH3)OH*": "no bond to the slab", "CH3C(CH3)OH*": "C to 1 Cu; O to 1 Cu", "H*": "H to 3 Cu"}, "along_the_path": {"before": {"eV_against_the_top_on_the_structures_mesh": -1.31, "parting_C5–H6_Å": 1.11, "bonded": "no bond to the slab"}, "top": {"eV_against_the_top_on_the_structures_mesh": 0.0, "parting_C5–H6_Å": 2.6, "bonded": "H to 3 Cu"}, "after": {"eV_against_the_top_on_the_structures_mesh": -0.24, "parting_C5–H6_Å": 2.73, "bonded": "C to 1 Cu; H to 3 Cu; O to 1 Cu"}}, "at_the_top": {"bonds_to_the_slab_Å": {"H6–Cu(s)": [1.71, 1.76, 1.77]}, "own_bonds_Å": {"C1–C5": 1.48, "C5–C7": 1.48, "C5–O11": 1.33}, "bader_charge_e": 0.05, "bader_charges_e": {"C1": 0.01, "C5": 0.6, "C7": 0.03, "O11": -1.09}, "work_function_eV": {"clean": 5.02, "with_it": 3.77}, "d_band_centre_of_the_bonded_atoms_when_clean_eV": -2.44, "moment_of_the_cell_μB": 0.39, "largest_move_of_a_slab_atom_Å": 0.07, "wavenumbers_cm-1": "28i 36 44 54 108 129 187 199 292 377 459 571 744 756 776 889 957 1003 1012 1077 1117 1306 1329 1345 1359 1399 1413 1422 1438 2850 2871 2959 2990 3029 3051 3283", "structure_Å": "C1 0.00 0.00 3.23; H2 0.22 -0.18 4.31; H3 0.33 1.02 2.98; H4 0.59 -0.72 2.64; C5 -1.46 -0.17 3.04; H6 -1.39 1.43 0.99; C7 -2.43 0.83 3.56; H8 -2.07 1.85 3.41; H9 -2.56 0.66 4.65; H10 -3.41 0.71 3.08; O11 -1.97 -1.38 2.89; H12 -1.34 -1.99 2.43; Cu(s) -2.68 2.20 0.05; Cu(s) -1.41 -0.01 0.07; Cu(s) -0.13 2.21 0.04"}}, "notes": ["In RPBE the reactant lies above the free molecule at this structure, so that method's rates here mean little.", "No barrier was sought between the gas and its adsorbed state."], "run_times": ["a search for a fragment's poses with the learned potential PET-MAD (76 atoms): 841 s on 16 vCPUs (Intel Xeon).", "a search for a step's saddles with the learned potential PET-MAD (76 atoms): 1,018 s on 16 vCPUs (Intel Xeon).", "rev-vdW-DF2 search for a saddle and its ends in our DFT code, with the learned potential PET-MAD choosing the steps, 2 runs (76 atoms): 777 to 4,224 s each on 16 vCPUs (AMD EPYC, Intel Xeon).", "rev-vdW-DF2 relaxation of a slab in our DFT code (64 atoms): 33 s on 16 vCPUs (AMD EPYC).", "rev-vdW-DF2 single point on a slab in our DFT code, with a search for lower electronic states, 3 runs (64 to 76 atoms): 22 to 948 s each on 16 vCPUs (AMD EPYC).", "r²SCAN+rVV10 single point on a slab in our DFT code, with a search for lower electronic states (64 atoms): 210 s on 16 vCPUs (AMD EPYC).", "optB88-vdW single point on a slab in our DFT code, with a search for lower electronic states (64 atoms): 73 s on 16 vCPUs (Intel Xeon).", "RPBE single point on a slab in our DFT code, with a search for lower electronic states (64 atoms): 50 s on 16 vCPUs (AMD EPYC).", "searches for saddles and their ends with a learned potential, and not DFT (76 atoms): 20 s on one shared H100.", "r²SCAN+rVV10 single point on a slab in our DFT code, with a search for lower electronic states (76 atoms): 720 s on 32 vCPUs (Intel Xeon).", "optB88-vdW single point on a slab in our DFT code, with a search for lower electronic states (76 atoms): 190 s on 32 vCPUs (AMD EPYC).", "RPBE single point on a slab in our DFT code, with a search for lower electronic states (76 atoms): 253 s on 32 vCPUs (AMD EPYC).", "rev-vdW-DF2 force constants of an adsorbate by finite differences in our DFT code, 2 runs (76 atoms): 427 to 741 s each on 16 vCPUs (AMD EPYC)."]}